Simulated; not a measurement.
{"material": "amorphous SiO₂/largely crystalline HfO₂ with an oxide layer of 75% Sc and 25% Mo", "family": "dipole layers between amorphous silica and largely crystalline hafnia", "design": {"dopant": "Sc", "codopant": "Mo", "share": 25}, "added_cations_1e14_per_cm2": {"Mo": 1.81, "Sc": 5.44}, "method": "Learned potentials made this structure. NEP89 quenched the two films, and PET-MAD relaxed them, and then, with every mass set to 25 u, melted the middle of the stack at 5000 K, held it at 3200 K for 4.5 ps, cooled it to 1400 K in 9 ps and then to 100 K, and relaxed it. r²SCAN at 500 eV (PAW, Γ point, dipole correction) then relaxed it for up to 12 steps, towards 0.12 eV/Å. Atoms tagged 0 stayed where the potentials put them, and those tagged 2 moved as one body. The undoped stacks' and crystalline oxides' values were calculated beforehand in the DFT code, with the same PAW files. A threshold shift is the vacuum step of a blank, which is the same stack with a layer of HfO₂, less this stack's.", "check_against_measurements": "This method missed its check: for six elements, differences between mean shifts were 0.32 V off, where 0.25 was allowed and predicting no change gives 0.44. That supports a large change's direction, and not its size. The other quantities are unchecked. No measured shift was compared for Mo. Measured with Sc alone, in other stacks: −0.05 V for a whole film of its oxide, with fixed charge taken out (Adachi et al., ECS Transactions 11(4), 157, 2007).", "limits": "There is no silicon channel, gate metal or fixed charge, and the layer was put at the interface by hand. The potentials have no explicit long-range electrostatics. PET-MAD's energies favour large dipoles more than r²SCAN's do, so it probably exaggerates differences between layers. The slab's free faces can set its gap. The melt's height is fixed by an assumed volume for each oxide, which the added thickness mostly repeats.", "note": "This is one small glass. Its step scatters from glass to glass by 0.6 to 1.2 V, depending on the layer, so only the mean of many is a prediction. A state's shares are as the DFT code divides it among the atoms, and another division would give other shares.", "zero_of_the_shifts": "The blank only adds HfO₂ to HfO₂, which should shift nothing, yet its vacuum step lies 0.26 ± 0.05 V from that of the stack with no layer, for an unknown cause. So the zero of these shifts is unsure by about that much, and those from the blank were mostly more negative than the measured ones. This layer's mean shift is negative from the blank and positive from the stack with no layer, so the calculation doesn't show which way it moves a threshold.", "threshold_shift_of_all_cells_V": {"mean": -0.052, "standard_error": 0.078, "cells": 125, "mean_from_the_stack_with_no_layer": 0.204}, "r2SCAN": {"vacuum_step_hafnia_less_silica_eV": -2.467, "slab_gap_eV": 2.807, "highest_filled_state_shares": {"O": 0.95, "Si": 0.03, "Hf": 0.0, "Mo": 0.0, "Sc": 0.02}, "lowest_empty_state_shares": {"O": 0.4, "Si": 0.01, "Hf": 0.01, "Mo": 0.52, "Sc": 0.06}, "threshold_shift_V": 0.849, "largest_force_left_eV_per_angstrom": 0.106, "dopants": {"Mo": {"effective_coordination_number": 4.16, "oxygen_bond_angstrom": 1.793, "share_of_its_oxygens_on_Si": 0.44, "share_of_its_oxygens_on_Hf": 0.11}, "Sc": {"effective_coordination_number": 5.55, "oxygen_bond_angstrom": 2.127, "share_of_its_oxygens_on_Si": 0.29, "share_of_its_oxygens_on_Hf": 0.75}}, "Si_O_Si_bridges": 41, "oxygens_on_one_Si": 14, "O_O_bonds": 0}, "structure_from_the_learned_potentials": {"cell_angstrom": [10.5, 10.5, 30.0], "elements": "O O O O O O Si Si O Si Si O Si Si O O O Si O O O O O Si O Si O O O O O O Si O O Si Si Si O Si O O O O Si O O O Si O O Si Si Si O Si O O O Si O Si O O O Si O O O Si O O O Hf O Hf O O Hf O O O O O Hf Hf O O O O O O Hf O Hf O O O O Hf O O O O O O Hf Hf Hf Hf O O Hf O O O Hf Hf O O O Hf O O O Hf Hf Hf O Hf O O O Hf Hf O O Hf O O O O O Hf O Mo O O O O Sc Sc O O O O O Sc Sc O Mo O O O Sc O Sc", "tags": "01001011010111000000111110000110010111011001010100001110001000111111111121122112221212221211211211112221111212112222212221212222212112111211211111111111111111111111111", "positions_angstrom": [[6.141, 8.973, 7.721], [10.41, 3.608, 12.537], [9.391, 1.949, 9.481], [10.166, 5.298, 6.675], [0.859, 7.666, 10.225], [6.963, 2.756, 8.833], [8.342, 3.209, 9.6], [0.776, 9.847, 13.558], [1.742, 6.793, 5.903], [4.877, 8.715, 10.769], [8.683, 5.002, 7.281], [8.738, 0.404, 11.511], [8.775, 3.609, 12.645], [5.167, 7.931, 16.338], [5.403, 3.307, 6.876], [3.148, 7.397, 8.079], [1.824, 9.548, 8.404], [3.17, 6.574, 6.675], [3.683, 3.306, 8.853], [4.172, 9.455, 9.47], [6.538, 8.576, 10.891], [8.354, 2.242, 13.431], [8.954, 7.401, 11.431], [3.467, 3.386, 10.497], [4.432, 7.135, 10.657], [0.199, 6.823, 6.425], [8.494, 9.266, 6.997], [4.538, 7.1, 5.946], [6.724, 8.22, 5.426], [3.706, 2.048, 11.321], [2.398, 4.35, 13.324], [7.877, 6.436, 7.06], [0.592, 8.653, 8.991], [1.942, 3.99, 10.803], [10.077, 9.801, 9.474], [9.023, 0.419, 9.933], [0.082, 7.412, 11.611], [8.532, 0.667, 13.078], [7.638, 0.006, 9.235], [7.337, 7.32, 11.547], [5.627, 4.472, 13.87], [3.407, 5.007, 6.926], [8.854, 4.558, 8.854], [0.68, 6.018, 12.168], [5.357, 8.448, 6.364], [6.918, 0.64, 16.216], [4.016, 9.436, 6.706], [5.497, 9.128, 15.296], [8.147, 7.855, 6.215], [7.968, 3.675, 6.595], [6.979, 1.038, 6.888], [7.304, 10.127, 7.708], [6.193, 0.019, 14.876], [5.244, 5.766, 10.326], [9.868, 0.138, 13.787], [4.506, 4.257, 7.842], [0.11, 7.644, 7.827], [5.345, 5.358, 8.756], [4.759, 2.739, 18.769], [3.329, 9.028, 8.154], [9.567, 7.525, 5.447], [6.842, 2.643, 7.223], [8.132, 3.504, 11.162], [10.237, 6.059, 17.483], [7.238, 10.38, 13.645], [10.216, 9.322, 16.082], [4.497, 4.539, 11.046], [1.969, 0.321, 13.227], [6.779, 5.98, 10.82], [1.21, 4.493, 12.144], [0.498, 8.63, 12.55], [4.4, 9.519, 12.056], [10.274, 3.601, 24.573], [3.328, 9.65, 18.611], [8.594, 8.191, 18.863], [10.272, 10.291, 23.047], [5.023, 9.173, 22.76], [6.797, 5.265, 20.929], [5.174, 6.636, 20.48], [5.022, 6.451, 22.561], [5.023, 3.921, 22.751], [6.771, 3.602, 24.57], [3.256, 2.711, 20.838], [8.522, 9.176, 22.754], [5.038, 1.351, 20.406], [6.772, 5.04, 23.041], [10.275, 6.407, 24.512], [10.27, 1.158, 24.524], [6.678, 2.594, 20.542], [1.522, 9.171, 22.756], [10.25, 5.312, 20.717], [1.808, 5.449, 18.833], [1.522, 7.699, 24.144], [3.288, 0.098, 20.667], [3.314, 4.073, 19.37], [8.523, 3.926, 22.758], [0.43, 8.666, 17.405], [4.625, 8.33, 19.621], [10.125, 2.838, 17.134], [8.42, 6.93, 17.14], [5.03, 1.2, 22.563], [8.522, 6.454, 22.558], [3.27, 8.847, 24.574], [6.74, 0.07, 20.878], [6.767, 2.925, 17.238], [1.752, 2.86, 18.695], [6.653, 3.962, 19.002], [1.522, 2.452, 24.149], [8.476, 6.644, 20.423], [5.022, 7.7, 24.147], [3.687, 8.164, 17.072], [6.888, 7.161, 13.134], [10.275, 5.038, 23.041], [3.273, 6.404, 24.516], [1.527, 6.448, 22.558], [10.271, 8.848, 24.571], [3.272, 10.285, 23.046], [10.323, 9.283, 19.333], [6.772, 6.408, 24.515], [6.773, 8.849, 24.573], [8.524, 1.206, 22.563], [1.537, 1.538, 20.462], [1.524, 3.919, 22.754], [3.263, 5.563, 20.921], [3.274, 3.599, 24.571], [3.274, 5.037, 23.041], [8.522, 7.704, 24.143], [5.024, 2.454, 24.145], [3.275, 1.157, 24.516], [8.562, 1.582, 20.5], [1.519, 1.199, 22.566], [6.85, 7.791, 20.688], [1.849, 8.132, 19.293], [6.773, 10.291, 23.048], [8.457, 1.728, 17.255], [8.596, 0.383, 18.828], [10.237, 7.835, 20.731], [8.523, 2.453, 24.15], [5.222, 0.173, 18.667], [10.25, 0.082, 20.929], [6.777, 1.159, 24.523], [1.327, 0.226, 18.866], [8.532, 3.017, 18.989], [1.363, 6.572, 20.511], [4.972, 1.053, 14.571], [2.696, 4.082, 15.129], [7.592, 5.596, 15.877], [10.018, 0.39, 16.497], [0.94, 9.145, 15.031], [6.395, 7.884, 17.44], [6.618, 9.184, 19.232], [3.819, 0.716, 12.766], [8.199, 4.89, 13.426], [10.366, 2.604, 20.529], [4.981, 5.287, 18.964], [7.968, 5.589, 18.728], [5.255, 6.615, 15.359], [1.284, 1.494, 17.131], [10.363, 4.073, 18.704], [4.137, 3.481, 15.929], [6.65, 5.727, 14.318], [1.608, 2.792, 15.48], [2.215, 5.549, 15.969], [8.906, 8.424, 15.853], [1.573, 6.936, 17.378], [3.2, 0.701, 17.16], [5.042, 1.701, 16.846]]}, "structure_after_r2SCAN": {"cell_angstrom": [10.5, 10.5, 30.0], "elements": "O O O O O O Si Si O Si Si O Si Si O O O Si O O O O O Si O Si O O O O O O Si O O Si Si Si O Si O O O O Si O O O Si O O Si Si Si O Si O O O Si O Si O O O Si O O O Si O O O Hf O Hf O O Hf O O O O O Hf Hf O O O O O O Hf O Hf O O O O Hf O O O O O O Hf Hf Hf Hf O O Hf O O O Hf Hf O O O Hf O O O Hf Hf Hf O Hf O O O Hf Hf O O Hf O O O O O Hf O Mo O O O O Sc Sc O O O O O Sc Sc O Mo O O O Sc O Sc", "tags": "01001011010111000000111110000110010111011001010100001110001000111111111121122112221212221211211211112221111212112222212221212222212112111211211111111111111111111111111", "positions_angstrom": [[6.141, 8.973, 7.721], [10.4, 3.579, 12.524], [9.391, 1.949, 9.481], [10.166, 5.298, 6.675], [0.862, 7.676, 10.232], [6.963, 2.756, 8.833], [8.341, 3.208, 9.598], [0.77, 9.811, 13.569], [1.742, 6.793, 5.903], [4.884, 8.708, 10.759], [8.683, 5.002, 7.281], [8.741, 0.394, 11.507], [8.767, 3.589, 12.643], [5.127, 7.892, 16.304], [5.403, 3.307, 6.876], [3.148, 7.397, 8.079], [1.824, 9.548, 8.404], [3.17, 6.574, 6.675], [3.683, 3.306, 8.853], [4.172, 9.455, 9.47], [6.544, 8.565, 10.878], [8.356, 2.222, 13.434], [8.952, 7.384, 11.43], [3.464, 3.38, 10.492], [4.434, 7.131, 10.657], [0.199, 6.823, 6.425], [8.494, 9.266, 6.997], [4.538, 7.1, 5.946], [6.724, 8.22, 5.426], [3.704, 2.039, 11.318], [2.365, 4.322, 13.328], [7.877, 6.436, 7.06], [0.592, 8.653, 8.991], [1.935, 3.965, 10.795], [10.077, 9.801, 9.474], [9.025, 0.419, 9.928], [0.078, 7.392, 11.607], [8.534, 0.65, 13.072], [7.638, 0.006, 9.235], [7.334, 7.308, 11.541], [5.632, 4.44, 13.829], [3.407, 5.007, 6.926], [8.854, 4.558, 8.854], [0.669, 5.989, 12.145], [5.357, 8.448, 6.364], [6.893, 0.591, 16.215], [4.016, 9.436, 6.706], [5.48, 9.098, 15.283], [8.147, 7.855, 6.215], [7.968, 3.675, 6.595], [6.979, 1.038, 6.888], [7.304, 10.127, 7.708], [6.183, -0.019, 14.863], [5.237, 5.756, 10.326], [9.866, 0.114, 13.786], [4.506, 4.257, 7.842], [0.11, 7.644, 7.827], [5.345, 5.358, 8.756], [4.69, 2.696, 18.759], [3.329, 9.028, 8.154], [9.567, 7.525, 5.447], [6.842, 2.643, 7.223], [8.121, 3.499, 11.162], [10.145, 6.006, 17.539], [7.242, 10.36, 13.645], [10.166, 9.279, 16.073], [4.485, 4.534, 11.049], [1.973, 0.274, 13.234], [6.77, 5.964, 10.829], [1.193, 4.467, 12.127], [0.496, 8.578, 12.586], [4.42, 9.509, 12.055], [10.201, 3.585, 24.566], [3.271, 9.592, 18.585], [8.522, 8.172, 18.868], [10.199, 10.275, 23.041], [4.95, 9.157, 22.754], [6.726, 5.236, 20.929], [5.103, 6.596, 20.474], [4.949, 6.435, 22.554], [4.95, 3.906, 22.744], [6.698, 3.586, 24.564], [3.193, 2.682, 20.846], [8.449, 9.16, 22.748], [4.974, 1.313, 20.39], [6.699, 5.024, 23.034], [10.202, 6.391, 24.506], [10.197, 1.142, 24.518], [6.611, 2.562, 20.523], [1.448, 9.156, 22.749], [10.17, 5.283, 20.723], [1.728, 5.393, 18.846], [1.449, 7.683, 24.138], [3.221, 0.067, 20.66], [3.251, 4.023, 19.369], [8.45, 3.91, 22.752], [0.36, 8.612, 17.403], [4.556, 8.29, 19.623], [10.087, 2.782, 17.145], [8.333, 6.902, 17.129], [4.957, 1.184, 22.557], [8.449, 6.438, 22.552], [3.196, 8.831, 24.568], [6.668, 0.042, 20.877], [6.708, 2.874, 17.236], [1.706, 2.801, 18.686], [6.583, 3.93, 18.981], [1.449, 2.436, 24.143], [8.406, 6.616, 20.412], [4.949, 7.684, 24.141], [3.662, 8.143, 17.05], [6.891, 7.152, 13.133], [10.202, 5.022, 23.035], [3.2, 6.389, 24.51], [1.454, 6.433, 22.552], [10.198, 8.833, 24.565], [3.199, 10.27, 23.04], [10.257, 9.245, 19.329], [6.699, 6.392, 24.509], [6.7, 8.834, 24.567], [8.45, 1.19, 22.557], [1.481, 1.494, 20.446], [1.451, 3.903, 22.748], [3.194, 5.53, 20.919], [3.201, 3.583, 24.565], [3.2, 5.021, 23.035], [8.449, 7.688, 24.136], [4.951, 2.438, 24.139], [3.202, 1.141, 24.509], [8.499, 1.569, 20.492], [1.446, 1.183, 22.56], [6.777, 7.757, 20.686], [1.786, 8.085, 19.291], [6.7, 10.276, 23.042], [8.406, 1.688, 17.253], [8.536, 0.363, 18.835], [10.172, 7.8, 20.724], [8.45, 2.437, 24.143], [5.16, 0.129, 18.663], [10.187, 0.051, 20.924], [6.704, 1.143, 24.517], [1.265, 0.179, 18.851], [8.474, 3.01, 18.985], [1.293, 6.533, 20.507], [4.96, 1.016, 14.569], [2.635, 4.024, 15.124], [7.56, 5.569, 15.871], [9.952, 0.336, 16.51], [0.921, 9.131, 15.054], [6.34, 7.84, 17.428], [6.551, 9.145, 19.231], [3.812, 0.697, 12.746], [8.205, 4.868, 13.441], [10.316, 2.572, 20.521], [4.908, 5.247, 18.964], [7.848, 5.587, 18.721], [5.221, 6.58, 15.327], [1.235, 1.436, 17.119], [10.324, 4.017, 18.714], [4.095, 3.431, 15.894], [6.638, 5.7, 14.288], [1.558, 2.718, 15.45], [2.124, 5.462, 16.002], [8.868, 8.372, 15.823], [1.462, 6.856, 17.377], [3.151, 0.661, 17.156], [4.993, 1.657, 16.813]]}, "run_times": ["melt and quench of 2 cells with the learned potential PET-MAD, 64 runs (167 atoms): 2,486 to 5,265 s each on 4 vCPUs (AMD EPYC, Intel Xeon).", "r²SCAN relaxation, 127 runs (167 atoms): 100 to 968 s each on 16 vCPUs (AMD EPYC, Intel Xeon).", "HSE06 single point, 4 runs (167 atoms): 435 to 449 s each on 16 vCPUs (AMD EPYC)."]}